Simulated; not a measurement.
{"property": "formation energy and charge levels of a defect in a 2D semiconductor or insulator", "host": "monolayer ZrS₂ (1T)", "formula": "ZrS2", "defect": "a vacancy on a site of Zr beside an adatom of H", "symbol": "v_Zr–H_ad", "series": ["Atoms on a site of Zr, beside an adatom of H, in monolayer ZrS₂, with what is put in changing", "Monolayers with a vacancy on the site of a cation beside H as an adatom, with the host changing"], "method": "Plane-wave PAW DFT in our DFT code, on a free-standing monolayer that repeats only in its plane, with no symmetry and no vibrations. r²SCAN+rVV10 made 103 rough relaxations in a cell of 36 sites at one k-point, from different sites, remade bonds, random moves and net spins, and from the lowest neutral shapes among 120 relaxations in a learned potential. The search had no starts from the learned potential PET-MAD. In 3,051 other cases its starts gave a neutral form over 0.1 eV (4% of a typical gap) below the other first starts' in 1.0%, and such a form of another defect in 2.4%. That test covered only neutral states. r²SCAN+rVV10 relaxed the lowest few at each charge in the main cell of 108 sites at Γ, and HSE06, which has no dispersion here, relaxed the lowest few of those, and each charge's shape at the next. r²SCAN+rVV10 also tried HSE06's lowest. rev-vdW-DF2 relaxed only r²SCAN+rVV10's lowest, or failing that HSE06's. Each of these three functionals has its own lattice, which is held. Forces were brought under 0.025 eV/Å. The charges from −2 to +2 were tried. The screened hybrid is a single point on HSE06's structure. It is r²SCAN with a share of exact exchange that follows the sheet's calculated screening, from 9% at short range to 100% at long range. Spin–orbit coupling is only in the values that name it, which are single points with any moment along the normal. Each listed charge's lowest state in the main cell was tested by our DFT code's search for lower electronic states. A charged cell is corrected to a lone defect by our own form of the dielectric-slab correction (after Komsa and others, Phys. Rev. X 4, 031044), with r²SCAN+rVV10's static polarisabilities and the far atoms' potentials.", "lab_check_and_known_error": "This kind missed its lab check for levels, sites and ionisation energies, and passed it for the type of doping. The levels were measured by tunnelling in Mo and W dichalcogenides on substrates, while these sheets are free, and are themselves uncertain by 0.1 to 0.35 eV. With spin–orbit shifts added, HSE06's one-electron levels missed 21 measured depths by 0.30 eV on average (14% of the gap, against a mark of 10%), mostly by being shallower, and ordered 87% of clearly different pairs rightly. Its charge transition levels missed 12 by 0.29 eV (15%), the screened hybrid's by 0.27 (14%), and both ordered only 55% rightly. HSE06 had the measured type of doping in 24 of 26 cases, and the site, shape or spin in 10 of 14, some of them measured on thicker crystals, and two hosts' ionisation energies missed by 3% on average. Before doubtful measurements were set aside those were 25 of 29, 10 of 15 and, for three hosts, 6%. No formation energy was checked against a measurement. In r²SCAN+rVV10, and mostly in Mo and W dichalcogenides, a cell about twice as large moved formation energies and levels by 0.02 eV on average (under 1% of the mean energy or gap), though a shallow carrier's can move by 0.2. In that functional VASP repeated 49 formation energies to 0.02 eV on average (0.7% of their mean size), and 99 levels to under 0.01 eV (0.3% of the gap). In 59 cases from across this kind, a search with three times the starts found an HSE06 state that was over 0.1 eV lower (4% of a typical gap) at 10 of 195 charges, by up to 0.85 eV, though at none in a Mo or W dichalcogenide.", "definitions": "A defect counts as named while its guests stay near their sites and no other atom leaves its own by most of a bond. Other defects of the same atoms, such as swaps, weren't searched in full. Charge transition levels are thermodynamic, between the lowest shapes and spins found at each charge, and include the weakly screened energy of charging a sheet in vacuum. Of the band gaps, only the screened hybrid's and G₀W₀'s have that energy too, so a level just beyond another method's edge (a negative depth) can be inside a free sheet's gap. The screened hybrid's depths can be a few tenths of an eV too large, as its gap is mostly wider than G₀W₀'s and lacks spin–orbit coupling. A substrate or a dielectric would narrow the gap, and make donors and acceptors shallower. A carrier spreads over the cell if its mean weight on the outer half of the atoms is over 60% of that on all. A charge that is only such a carrier isn't counted, and a method that doesn't hold a charge has no value for its levels. A defect that is positive at mid-gap acts as a donor, and one that is negative as an acceptor, while a neutral one may still be a deep trap. There two charges are given where a level lies within 0.1 eV, and a neutral defect's spread carrier counts as given up. The screening length is 2π times the in-plane polarisability. One-electron levels are Kohn–Sham eigenvalues above that method's valence band, aligned by the far atoms with no charge correction. They're among the ten bands on either side of the last filled one, less those that spread over the cell. Without spin or spin–orbit coupling each holds two electrons. HSE06's solid reservoirs have r²SCAN+rVV10's cells, which are scaled to its own minimum unless they hold layers, chains or molecules. In a limit that is rich in one of the host's elements, the monolayer sets the other's, and no further compound is considered. A method in which the monolayer is unstable against its elements has no such limits. Heights count from the bent sheet, and nearest atoms are in Å from the defect's middle, with z along the normal. Moments are Hirshfeld's. A small v is a vacancy.", "notes": ["v_Zr–H_ad(+2) bends or strains the whole cell, so its energy depends on the cell's size.", "v_Zr–H_ad(+1) is counted, in r²SCAN+rVV10 and the runs that start from it, with another shape. There: One S lies 0.18 Å along the normal and 0.96 Å sideways from a site of Zr, with 2 S at 2.10 Å and 2 Zr at 3.09 Å. From it, that site's other neighbours are 3 S at 3.27 (×2) and 3.39 Å. One H lies 0.98 Å beyond the sheet's outer plane of atoms, leaning from its nearest atom, with 1 S at 1.35 Å. A site of S is empty, and around it Zr–Zr is 3.96 Å, against 3.68 Å in the perfect sheet. The two sites are 2.57 Å apart. The sheet bends by 0.2 Å across the cell.", "v_Zr–H_ad(+1) bends or strains the whole cell, so its energy depends on the cell's size.", "In the screened hybrid the charge +2 isn't listed as stable, since it's the lowest only at Fermi levels where the perfect sheet itself traps carriers, or within 0.05 eV of those."], "host_values": {"lattice_constants_Å": {"HSE06": [3.678], "r²SCAN+rVV10": [3.678], "rev-vdW-DF2": [3.664]}, "bonds_in_HSE06_Å": {"Zr–S": [2.56]}, "band_gap_eV": {"HSE06": 2.05, "screened hybrid": 2.86, "r²SCAN+rVV10": 1.54, "rev-vdW-DF2": 1.14, "r²SCAN+rVV10 with spin–orbit coupling": 1.49, "G₀W₀ from r²SCAN, on HSE06's structure": 2.77}, "valence_band_from_the_vacuum_eV": {"HSE06": -7.11, "screened hybrid": -7.51, "r²SCAN+rVV10": -6.8, "rev-vdW-DF2": -6.59, "r²SCAN+rVV10 with spin–orbit coupling": -6.76}, "static_screening_length_in_r²SCAN+rVV10_Å": 122.3, "carriers_trapped_by_the_perfect_sheet": {"about": "In the same cells and methods, the sheet with no defect was searched for a pair of holes or of electrons that traps itself, from joined atoms and broken bonds, and in HSE06 for a single carrier, from a few distortions. A positive depth means that they are lower trapped than in the band, and a negative one that the state is metastable. No barrier to trapping was calculated, and none of this was checked against a measurement.", "states": [{"carriers": "two holes", "structure_in_HSE06": "Of the host's atoms, these have drawn together: S–S from 3.68 to 2.08 Å. Of the host's atoms, these have drawn apart: S–Zr from 2.56 to 3.67 Å (×2). The sheet bends by 0.3 Å across the cell.", "transition": "(+2/0)", "above_the_valence_band_eV": {"HSE06": -0.04, "screened hybrid": 0.24, "r²SCAN+rVV10": -0.44}}]}, "formation_energy_eV_per_formula_unit": {"HSE06": -5.29, "r²SCAN+rVV10": -5.19, "rev-vdW-DF2": -4.7}}, "formation_energy_when_neutral_eV": {"from H₂ gas and hcp Zr": {"HSE06": 7.63, "r²SCAN+rVV10": 7.62, "rev-vdW-DF2": 6.95}, "on the two limits": "They are lower bounds, since a guest's own compounds with the host's elements may form first, which can raise them by several eV.", "Zr-rich, with H from H₂ gas": {"HSE06": 7.63, "r²SCAN+rVV10": 7.62, "rev-vdW-DF2": 6.95}, "S-rich, with H from H₂ gas": {"HSE06": 2.33, "r²SCAN+rVV10": 2.43, "rev-vdW-DF2": 2.25}}, "energy_to_part_it_into_its_two_neutral_defects_eV": {"HSE06": 0.8, "r²SCAN+rVV10": 0.83, "rev-vdW-DF2": 0.67}, "charge_with_the_Fermi_level_at_mid_gap": {"HSE06": "+1 or -1", "screened hybrid": "+1 or -1", "r²SCAN+rVV10": "+1 or -1", "rev-vdW-DF2": "+1 or -1"}, "charges_stable_within_the_gap": {"HSE06": [1, -1], "screened hybrid": [1, -1, -2]}, "charge_transition_levels": [{"transition": "(+2/+1)", "from_the_vacuum_eV": {"HSE06": -7.29, "screened hybrid": -7.27, "r²SCAN+rVV10": -7.18, "rev-vdW-DF2": -7.12, "r²SCAN+rVV10 with spin–orbit coupling": -7.17}, "above_the_valence_band_eV": {"HSE06": -0.18, "screened hybrid": 0.23, "r²SCAN+rVV10": -0.38, "rev-vdW-DF2": -0.53, "r²SCAN+rVV10 with spin–orbit coupling": -0.42}, "below_the_conduction_band_eV": {"HSE06": 2.23, "screened hybrid": 2.63, "r²SCAN+rVV10": 1.91, "rev-vdW-DF2": 1.67, "r²SCAN+rVV10 with spin–orbit coupling": 1.91}, "notes_on_the_results": {"caution": ["In HSE06 and the screened hybrid the perfect sheet's own level for trapped holes is deeper than this one or within 0.2 eV of it, so in this step the defect holds them little better, if at all. At the charge +1, r²SCAN+rVV10 has another shape or spin than HSE06, and rev-vdW-DF2 starts from that."]}}, {"transition": "(+1/0)", "from_the_vacuum_eV": {"HSE06": -5.53, "screened hybrid": -5.68, "r²SCAN+rVV10": -5.71, "rev-vdW-DF2": -5.73, "r²SCAN+rVV10 with spin–orbit coupling": -5.71}, "above_the_valence_band_eV": {"HSE06": 1.58, "screened hybrid": 1.83, "r²SCAN+rVV10": 1.09, "rev-vdW-DF2": 0.86, "r²SCAN+rVV10 with spin–orbit coupling": 1.05}, "below_the_conduction_band_eV": {"HSE06": 0.48, "screened hybrid": 1.03, "r²SCAN+rVV10": 0.44, "rev-vdW-DF2": 0.27, "r²SCAN+rVV10 with spin–orbit coupling": 0.44}, "notes_on_the_results": {"caution": ["At the charge +1, r²SCAN+rVV10 has another shape or spin than HSE06, and rev-vdW-DF2 starts from that. In HSE06 the charge 0 is never the lowest (negative U)."]}}, {"transition": "(0/-1)", "from_the_vacuum_eV": {"HSE06": -6.47, "screened hybrid": -6.49, "r²SCAN+rVV10": -6.41, "rev-vdW-DF2": -6.37, "r²SCAN+rVV10 with spin–orbit coupling": -6.41}, "above_the_valence_band_eV": {"HSE06": 0.64, "screened hybrid": 1.02, "r²SCAN+rVV10": 0.39, "rev-vdW-DF2": 0.22, "r²SCAN+rVV10 with spin–orbit coupling": 0.35}, "below_the_conduction_band_eV": {"HSE06": 1.41, "screened hybrid": 1.84, "r²SCAN+rVV10": 1.15, "rev-vdW-DF2": 0.91, "r²SCAN+rVV10 with spin–orbit coupling": 1.15}, "notes_on_the_results": {"caution": ["In HSE06 the charge 0 is never the lowest (negative U)."]}}, {"transition": "(-1/-2)", "from_the_vacuum_eV": {"HSE06": -4.79, "screened hybrid": -4.96, "r²SCAN+rVV10": -4.99, "rev-vdW-DF2": -4.98, "r²SCAN+rVV10 with spin–orbit coupling": -4.99}, "above_the_valence_band_eV": {"HSE06": 2.31, "screened hybrid": 2.55, "r²SCAN+rVV10": 1.81, "rev-vdW-DF2": 1.61, "r²SCAN+rVV10 with spin–orbit coupling": 1.77}, "below_the_conduction_band_eV": {"HSE06": -0.26, "screened hybrid": 0.31, "r²SCAN+rVV10": -0.28, "rev-vdW-DF2": -0.48, "r²SCAN+rVV10 with spin–orbit coupling": -0.28}}, {"transition": "(+1/-1)", "caution": "Some of these results are doubtful; see the notes after them.", "from_the_vacuum_eV": {"HSE06": -6.0, "screened hybrid": -6.09, "r²SCAN+rVV10": -6.06, "rev-vdW-DF2": -6.05, "r²SCAN+rVV10 with spin–orbit coupling": -6.06}, "above_the_valence_band_eV": {"HSE06": 1.11, "screened hybrid": 1.42, "r²SCAN+rVV10": 0.74, "rev-vdW-DF2": 0.54, "r²SCAN+rVV10 with spin–orbit coupling": 0.7}, "below_the_conduction_band_eV": {"HSE06": 0.94, "screened hybrid": 1.44, "r²SCAN+rVV10": 0.79, "rev-vdW-DF2": 0.59, "r²SCAN+rVV10 with spin–orbit coupling": 0.79}, "notes_on_the_results": {"caution": ["At the charge +1, r²SCAN+rVV10 has another shape or spin than HSE06, and rev-vdW-DF2 starts from that."]}}], "agreement_of_the_methods": "HSE06, r²SCAN+rVV10 and rev-vdW-DF2 agree on the sign of the formation energy from the elements, and span 0.68 eV, or 9% of the largest. HSE06, screened hybrid, r²SCAN+rVV10 and rev-vdW-DF2 agree on its charge at mid-gap, though a level lies close to there. From the vacuum, the 4 functionals' (+2/+1) levels span 0.17 eV, or 8% of HSE06's gap. From the vacuum, the 4 functionals' (+1/0) levels span 0.20 eV, or 10% of HSE06's gap. From the vacuum, the 4 functionals' (0/-1) levels span 0.12 eV, or 6% of HSE06's gap. From the vacuum, the 4 functionals' (-1/-2) levels span 0.20 eV, or 10% of HSE06's gap. From the vacuum, the 4 functionals' (+1/-1) levels span 0.09 eV, or 4% of HSE06's gap.", "states": [{"charge": 2, "method": "HSE06", "net_spin_μB": 1, "structure": "One H lies 1.91 Å along the normal and 1.19 Å sideways from a site of Zr, with 1 S at 1.35 Å. From it, that site's other neighbours are 5 S at 2.76 (×2), 3.12 (×2) and 5.46 Å. Around a taken site of Zr, S–S has closed from 3.68 to 2.91 Å and S–S has closed from 3.68 to 3.07 Å. Of the host's atoms, these have drawn together: S–S from 3.57 to 2.05 Å (×2). The sheet bends by 0.6 Å across the cell.", "largest_moments_μB": ["S 0.19", "S 0.19", "S 0.15", "S 0.15", "Zr 0.05", "Zr 0.05"], "Bader_charges_e": ["H +0.04"], "one_electron_levels_in_the_gap_eV": {"HSE06": ["0.82: down, empty, 85% on S, 15% on Zr"], "r²SCAN+rVV10 with spin–orbit coupling": ["0.32: empty"]}, "charge_correction_eV": 1.77, "nearest_atoms": ["H -0.52 -0.29 2.08", "S -1.67 -0.96 2.28", "S 0.62 -1.32 -0.63", "S -0.83 1.20 -0.64", "S 0.38 1.99 0.81", "S 1.91 -0.67 0.82", "S 2.54 1.46 -2.08", "Zr -1.34 -2.95 0.55", "Zr -3.22 0.31 0.53", "Zr 2.39 3.41 -0.66", "Zr 4.15 0.36 -0.65", "S -3.08 2.59 1.62", "S 0.70 -3.97 1.64", "Zr -1.44 3.72 0.00", "Zr 2.51 -3.11 0.02"], "next_states_found": [{"higher_by_eV": {"HSE06": 0.02}, "net_spin_μB": 1, "structure": "One H lies 1.37 Å beyond the sheet's outer plane of atoms, leaning from its nearest atom, with 1 S at 1.35 Å. A site of Zr is empty, and around it S–S is 2.05 (×2), 2.89, 3.09, 3.50 (×2), 3.65 (×3) and 3.67 (×3) Å, against 3.57 and 3.68 Å in the perfect sheet. Of the host's atoms, these have drawn together: S–S from 3.57 to 2.05 Å (×2). The sheet bends by 0.6 Å across the cell."}]}, {"charge": 1, "method": "HSE06", "net_spin_μB": 0, "structure": "One H lies 1.81 Å along the normal and 1.12 Å sideways from a site of Zr, with 1 S at 1.35 Å. From it, that site's other neighbours are 5 S at 2.72 (×2), 3.12 (×2) and 5.26 Å. Around a taken site of Zr, S–S has closed from 3.68 to 3.19 Å. Of the host's atoms, these have drawn together: S–S from 3.57 to 2.10 Å (×2). The sheet bends by 0.5 Å across the cell.", "Bader_charges_e": ["H +0.04"], "one_electron_levels_in_the_gap_eV": {"HSE06": [], "r²SCAN+rVV10 with spin–orbit coupling": []}, "charge_correction_eV": 0.45, "nearest_atoms": ["H -0.48 -0.28 1.92", "S -1.64 -0.94 2.15", "S 0.67 -1.45 -0.74", "S -0.93 1.31 -0.74", "S 0.28 2.07 0.80", "S 1.94 -0.80 0.80", "S 2.49 1.44 -2.06", "Zr -1.30 -2.95 0.43", "Zr -3.21 0.35 0.43", "Zr 4.07 0.30 -0.62", "Zr 2.30 3.38 -0.62", "S 0.66 -4.04 1.60", "Zr -1.48 3.70 -0.05", "Zr 2.47 -3.13 -0.05", "S -3.17 2.59 1.60"], "next_states_found": [{"higher_by_eV": {"HSE06": 0.05}, "net_spin_μB": 0, "structure": "One S lies 0.17 Å along the normal and 0.99 Å sideways from a site of Zr, with 2 S at 2.08 Å and 2 Zr at 3.09 Å. From it, that site's other neighbours are 3 S at 3.30 (×2) and 3.42 Å. One H lies 0.97 Å beyond the sheet's outer plane of atoms, leaning from its nearest atom, with 1 S at 1.34 Å. A site of S is empty, and around it Zr–Zr is 3.98 Å, against 3.68 Å in the perfect sheet. The two sites are 2.56 Å apart. The sheet bends by 0.3 Å across the cell."}]}, {"charge": 0, "method": "HSE06", "net_spin_μB": 1, "structure": "One S lies 0.15 Å along the normal and 1.32 Å sideways from a site of Zr, with 1 S at 2.06 Å and 2 Zr at 2.64 and 3.00 Å. From it, that site's other neighbours are 4 S at 2.86, 3.33, 3.46 and 3.81 Å. One H lies 0.94 Å beyond the sheet's outer plane of atoms, leaning from its nearest atom, with 1 S at 1.34 Å. A site of S is empty, and around it Zr–Zr is 3.89 Å, against 3.68 Å in the perfect sheet. The two sites are 2.56 Å apart. The sheet bends by 0.3 Å across the cell.", "largest_moments_μB": ["S 0.44", "S 0.32", "S 0.06"], "Bader_charges_e": ["S -0.39", "H +0.03"], "one_electron_levels_in_the_gap_eV": {"HSE06": ["0.08: up, filled, 92% on S, 8% on Zr", "1.47: down, empty, 80% on S, 20% on Zr"], "r²SCAN+rVV10 with spin–orbit coupling": ["0.09: filled", "0.85: empty"]}, "nearest_atoms": ["S 0.99 0.77 -0.15", "H -2.81 -1.63 2.24", "S -1.93 -1.18 1.33", "S 0.06 1.90 1.31", "S 0.03 -2.28 -1.48", "Zr 1.91 3.23 0.13", "S 1.89 -1.27 1.64", "S -1.95 1.01 -1.69", "S -5.49 -1.14 1.27", "Zr 3.77 -0.17 0.48", "S -3.68 -4.32 1.31", "Zr -3.66 -0.05 -0.34", "Zr -1.78 -3.29 -0.26", "S 3.70 2.12 1.60", "S 3.69 -2.03 -1.26", "S 5.39 0.92 -1.23", "Zr 1.75 -3.22 -0.04", "S 0.14 4.13 -1.48", "S 3.70 4.11 -1.37", "Zr -1.90 3.02 -0.33", "S -3.63 2.00 1.23", "Zr -5.50 -3.28 -0.12", "S -0.08 -4.33 1.37"], "next_states_found": [{"higher_by_eV": {"HSE06": 0.02}, "net_spin_μB": 1, "structure": "One H lies 1.70 Å along the normal and 1.13 Å sideways from a site of Zr, with 1 S at 1.35 Å. From it, that site's other neighbours are 5 S at 2.60, 3.00 (×2), 3.41 and 5.06 Å. Of the host's atoms, these have drawn together: S–S from 3.57 to 2.09 Å. The sheet bends by 0.4 Å across the cell."}, {"higher_by_eV": {"HSE06": 0.26}, "net_spin_μB": 1, "structure": "One H lies 1.79 Å along the normal and 1.12 Å sideways from a site of Zr, with 1 S at 1.35 Å. From it, that site's other neighbours are 5 S at 2.71 (×2), 3.12 (×2) and 5.23 Å. Around a taken site of Zr, S–S has closed from 3.68 to 3.20 Å. Of the host's atoms, these have drawn together: S–S from 3.57 to 2.10 Å (×2). The sheet bends by 0.5 Å across the cell."}]}, {"charge": -1, "method": "HSE06", "net_spin_μB": 0, "structure": "One H lies 0.91 Å beyond the sheet's outer plane of atoms, leaning from its nearest atom, with 1 S at 1.34 Å. A site of Zr is empty, and around it S–S is 2.10, 3.50, 3.52, 3.54 (×2), 3.56 (×2), 3.59, 3.83, 3.89, 3.91 and 4.00 Å, against 3.57 and 3.68 Å in the perfect sheet. Of the host's atoms, these have drawn together: S–S from 3.57 to 2.10 Å. The sheet bends by 0.4 Å across the cell.", "Bader_charges_e": ["H +0.02"], "one_electron_levels_in_the_gap_eV": {"HSE06": [], "r²SCAN+rVV10 with spin–orbit coupling": []}, "charge_correction_eV": 0.43, "nearest_atoms": ["H -1.47 -0.74 2.20", "S -0.51 -0.33 1.36", "S 1.67 2.42 0.78", "S 2.86 1.76 -0.82", "S 1.53 -1.46 -1.33", "S -4.00 -0.28 1.22", "S -0.54 1.82 -1.88", "S -2.24 -3.49 1.36", "S 3.46 -0.51 1.84", "Zr -2.16 0.77 -0.43", "Zr -0.29 -2.46 -0.17", "Zr 3.23 -2.35 0.22", "Zr 5.04 0.68 0.50", "Zr -0.36 3.82 -0.51", "S -2.08 2.84 1.11", "Zr -4.02 -2.45 -0.11", "Zr 3.42 4.09 0.01", "S -2.20 -1.49 -1.62"], "next_states_found": [{"higher_by_eV": {"HSE06": 0.13}, "net_spin_μB": 0, "structure": "One H lies 1.59 Å along the normal and 1.12 Å sideways from a site of Zr, with 1 S at 1.35 Å. From it, that site's other neighbours are 5 S at 2.63, 2.92, 2.94, 3.56 and 4.88 Å. Of the host's atoms, these have drawn together: S–S from 3.57 to 2.10 Å. The sheet bends by 0.3 Å across the cell."}]}, {"charge": -2, "method": "HSE06", "net_spin_μB": 1, "structure": "One H lies 1.21 Å along the normal and 1.07 Å sideways from a site of Zr, with 1 S at 1.35 Å. From it, that site's other neighbours are 5 S at 2.85 (×2), 3.33 (×2) and 4.19 Å. The sheet bends by 0.2 Å across the cell.", "largest_moments_μB": ["S 0.71", "S 0.10", "S 0.09"], "Bader_charges_e": ["H +0.05"], "one_electron_levels_in_the_gap_eV": {"HSE06": ["1.23: down, empty, 89% on S, 11% on Zr"], "r²SCAN+rVV10 with spin–orbit coupling": ["0.55: empty"]}, "charge_correction_eV": 1.78, "nearest_atoms": ["H -0.46 -0.27 1.17", "S -1.60 -0.93 1.48", "S 2.31 -0.84 1.46", "S 0.43 2.43 1.47", "S 2.46 1.42 -1.31", "S -1.45 1.39 -1.54", "S 0.48 -1.95 -1.54", "Zr -1.29 -2.90 -0.25", "Zr -3.16 0.33 -0.25", "Zr -1.31 3.34 -0.05", "Zr 2.24 -2.80 -0.06", "Zr 2.24 3.43 0.27", "Zr 4.09 0.23 0.26", "S 0.41 -3.98 1.34", "S -3.24 2.35 1.35"], "next_states_found": [{"higher_by_eV": {"HSE06": 0.05}, "net_spin_μB": 1, "structure": "One H lies 0.90 Å beyond the sheet's outer plane of atoms, leaning from its nearest atom, with 1 S at 1.34 Å. A site of Zr is empty, and around it S–S is 3.57, 3.59, 3.67 (×2), 3.71 (×2), 3.80 (×2), 3.82 (×2) and 3.88 (×2) Å, against 3.57 and 3.68 Å in the perfect sheet. The sheet bends by 0.2 Å across the cell."}]}], "lowest_neutral_shapes_of_the_search": [{"method": "r²SCAN+rVV10, roughly, in the small cell", "above_the_lowest_eV": 0.0, "net_spin_μB": 1, "structure": "One H lies 1.66 Å along the normal and 1.17 Å sideways from a site of Zr, with 1 S at 1.35 Å. From it, that site's other neighbours are 5 S at 2.60, 2.96 (×2), 3.43 and 5.03 Å. Of the host's atoms, these have drawn together: S–S from 3.58 to 2.10 Å. The sheet bends by 0.2 Å across the cell."}, {"method": "r²SCAN+rVV10, roughly, in the small cell", "above_the_lowest_eV": 0.03, "net_spin_μB": 1, "structure": "One H lies 1.19 Å beyond the sheet's outer plane of atoms, leaning from its nearest atom, with 1 S at 1.35 Å. A site of Zr is empty, and around it S–S is 2.10, 3.29, 3.38 (×2), 3.42, 3.55 (×3), 3.77, 3.80, 3.87 and 3.95 Å, against 3.58 and 3.68 Å in the perfect sheet. Of the host's atoms, these have drawn together: S–S from 3.58 to 2.10 Å. The sheet bends by 0.2 Å across the cell."}, {"method": "r²SCAN+rVV10, roughly, in the small cell", "above_the_lowest_eV": 0.13, "net_spin_μB": 1, "structure": "One S lies 0.12 Å along the normal and 1.29 Å sideways from a site of Zr, with 1 S at 2.06 Å and 2 Zr at 2.64 and 3.03 Å. From it, that site's other neighbours are 4 S at 2.87, 3.28, 3.43 and 3.76 Å. One H lies 0.96 Å beyond the sheet's outer plane of atoms, leaning from its nearest atom, with 1 S at 1.35 Å. A site of S is empty, and around it Zr–Zr is 3.87 Å, against 3.68 Å in the perfect sheet. The two sites are 2.57 Å apart. The sheet bends by 0.2 Å across the cell."}, {"method": "r²SCAN+rVV10, roughly, in the small cell", "above_the_lowest_eV": 0.43, "net_spin_μB": 1, "structure": "One H lies 1.74 Å along the normal and 1.14 Å sideways from a site of Zr, with 1 S at 1.35 Å. From it, that site's other neighbours are 5 S at 2.69 (×2), 3.05 (×2) and 5.17 Å. Around a taken site of Zr, S–S has closed from 3.68 to 3.17 Å. Of the host's atoms, these have drawn together: S–S from 3.58 to 2.11 Å (×2). The sheet bends by 0.3 Å across the cell."}], "run_times": ["r²SCAN+rVV10 single point in our DFT code (36 atoms): 11 s on 4 vCPUs (AMD EPYC).", "r²SCAN+rVV10 rough relaxations of the search, up to eight in turn, in our DFT code, 17 runs (36 atoms): 24 to 1,391 s each on 4 vCPUs (AMD EPYC 9755).", "relaxations with a learned potential, and not DFT (36 atoms): 3 s on one shared H100.", "r²SCAN+rVV10 single point in our DFT code, 7 runs (108 atoms): 44 to 191 s each on 16 vCPUs (AMD EPYC, AMD EPYC 9755).", "r²SCAN+rVV10 relaxation in our DFT code, 15 runs (108 atoms): 174 to 1,130 s each on 16 vCPUs (AMD EPYC 9755, Intel Xeon 6975P-C).", "HSE06 single point in our DFT code (108 atoms): 15 s on one H200.", "HSE06 relaxation in our DFT code, 20 runs (108 atoms): 14 to 55 s each on one H100.", "HSE06 search for a lower electronic state in our DFT code, 9 runs (108 atoms): 35 to 61 s each on one H100.", "r²SCAN+rVV10 search for a lower electronic state in our DFT code, 9 runs (108 atoms): 367 to 465 s each on 16 vCPUs (AMD EPYC 9755).", "screened hybrid single point in our DFT code (108 atoms): 37 s on one H200.", "screened hybrid single point with a search for a lower electronic state in our DFT code, 5 runs (108 atoms): 49 to 114 s each on one H100.", "rev-vdW-DF2 single point in our DFT code (108 atoms): 35 s on 16 vCPUs (AMD EPYC).", "rev-vdW-DF2 relaxation with a search for a lower electronic state in our DFT code, 5 runs (108 atoms): 186 to 566 s each on 16 vCPUs (AMD EPYC 9755).", "r²SCAN+rVV10 spin–orbit single point in our DFT code (108 atoms): 15 s on one H200.", "r²SCAN+rVV10 spin–orbit single point with a search for a lower electronic state in our DFT code, 5 runs (108 atoms): 22 to 35 s each on one H100."]}